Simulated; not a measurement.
{"formula": "LaZr4Se8", "space_group": "R-3m", "property": "Bader charges", "method": {"name": "r²SCAN+rVV10, with Bader's analysis of the density", "program": "our DFT code", "known_error": "In our tests on over 100 crystals, our DFT code's and VASP's mean charges of an element differed by 0.01 e in the median, and by about 0.3 e at most, in perchlorates, where our DFT code's match a calculation with all the electrons."}, "notes": ["Sites are numbered by element in the order of the structure's list, and are given only where an element's atoms differ by 0.05 e or more.", "A Bader charge is not an oxidation state: in a salt it's usually smaller, and in an alloy it also counts how the atoms share the space.", "Our own script averages the atoms' charges, and gives any maximum of the density on a bond between two like atoms of a non-metal or metalloid to those atoms.", "Electrons between the atoms, as in an electride, count as an atom's unless the density has a maximum there."], "values": {"mean_charges_e": {"La": 1.79, "Zr": 1.89, "Se": -1.17}, "charges_of_unlike_sites_e": {"Zr1": 1.84, "Zr2": 1.9, "Se1": -1.09, "Se2": -1.19}, "mean_basin_volumes_Å3": {"La": 21.9, "Zr": 13.9, "Se": 33.5}}, "structure": {"cell": {"a": 7.559, "c": 21.013}, "sites": [["La", "3a", 0, 0, 0], ["Zr", "3b", 0, 0, 0.5], ["Zr", "9d", 0.5, 0, 0.5], ["Se", "6c", 0, 0, 0.242], ["Se", "18h", 0.162, 0.838, 0.5774]], "relaxed_in": "r²SCAN+rVV10", "starting_structure": "a calculated one from the Alexandria database"}, "ground_state": {"method": "r²SCAN+rVV10", "program": "our DFT code", "energy_above_hull_meV_per_atom": 33, "magnetic_order": "none"}, "run_times": {"this_property": ["Our DFT code, r²SCAN+rVV10 single point with Bader charges (13 atoms, 320 k-points): 26 s on 16 vCPUs (Intel Xeon)."]}}